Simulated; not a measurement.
{"defect": "interstitial O", "place": "3.3 Å into the Si from interface 1, the upper (110) face of Si under SiO₂", "stack": "HfO₂/SiO₂ on Si(110)", "series": ["interstitial O in a stack of HfO₂/SiO₂ on Si(110), by its depth at interface 1, the upper (110) face of Si under SiO₂"], "model": "The clean cell has 290 atoms and is 10.9 × 11.5 Å in the plane. It repeats 15 Å of Si, 5 Å of amorphous SiO₂, 10 Å of amorphous HfO₂ and 5 Å of amorphous SiO₂, with no vacuum. The cell is a periodic stack of 15 Å of Si(110), at its own r²SCAN lattice in the plane, and 10 Å of amorphous HfO₂, of about 8.9 g/cm³, with 5 Å of amorphous SiO₂ between them on each side. The channel's two faces have 20 Si–O and 4 Si–H bonds. The film has just enough oxygen to close every shell. The learned potentials NEP89 and PET-MAD melted the film and cooled it over about 160 ps, with restraints that kept the faces' chosen bonds, the layers and a small dipole, and kept it from crystallising. It was chosen from several such quenches for a clean gap and a weak field in the channel, in r²SCAN. r²SCAN made and undid 24 defects in it, to let it settle, and relaxed its atoms and its period. A real interface has many local structures, and this is only one model.", "method": "Plane-wave PAW DFT in our DFT code, with waves that fade out about a cutoff of 510 eV and end at 561, the one k-point (¼, ¼, ¼) and 0.01 eV of Gaussian smearing. The meta-GGA r²SCAN and the screened hybrid HSE06 each relaxed all the atoms, at a fixed lattice. The learned potential PET-MAD, which knows no charge, relaxed 68 starts near this site and proposed 25 forms. Rough neutral single points, and then the relaxed states' orbitals, suggested which charges could be stable with the Fermi level between about -0.2 and 1.4 eV on HSE06's scale below. No charge past ±4 was tried, nor past ±2 in a cell that differs from the clean one only by an O atom or an added H. r²SCAN relaxed the likeliest forms, and some that were built by rule, with the charge +1, 0 or −2. In each charge that it held, it also relaxed any new form among the lowest two that another learned potential found from those forms and 32 or more distortions. That search had two rounds, whose starts and forms are counted together, repeats included. The second had more and other distortions, and handed up to twice as many forms to r²SCAN. HSE06 relaxed the lowest of them and further starts, with the charge +1 or 0. Each charge's lowest state was then solved again, in every functional, with a free spin and a search for lower electronic states. A charge counts only if it stays at the defect. Its periodic images are removed by this study's own solution of Komsa and Pasquarello's model, with a Gaussian charge and a fitted dipole between layers of calculated permittivity, lined up at the far atoms. As a check, HSE06 relaxed each state again in a cell of twice the area, without that search. A layer's band edges are calculated apart, in the same functional on a k-mesh, and lined up by the potential at its inner atoms. They are the bulk material's, and lack a thin layer's confinement, though a monolayer's are those of the lone sheet. A crystal's have r²SCAN's shift from spin–orbit coupling, which nothing else has, and a glass's lie in the tails of its bands. No energy has vibrations or temperature.", "known_errors": "Against 10 measured levels of dangling bonds at Si and SiC under SiO₂, HSE06 was 0.58 eV off on average (28% of the gap). That failed our check, as it did no better between like cases than predicting no change. On Si its +1/0 levels were on average 0.31 eV too low (28%), and its 0/−1 levels 0.13 eV too high (12%). On SiC those of a C adatom over a second-layer C, which may not be the measured centre, were 2.01 eV too high (62%). Against 46 measured levels of main-group defects in bulk crystals, placed in the middle of such stacks' channels, HSE06 gave a value for 43, and was 0.13 eV off on average (7% of the gap). That missed our marks, but beat predicting no change between like cases. Against 24 measured levels of transition metals placed likewise, HSE06 was 0.18 eV off on average (13% of the gap). That passed our check. Against 9 measured levels in insulators, which are less surely assigned, HSE06 gave a value for 7, and was 0.54 eV off on average (8% of the insulator's calculated gap), mostly too low. That missed our marks, but beat predicting no change between like cases. Against 36 measured valence offsets at insulators, HSE06 was 0.73 eV off on average (36% of their size), mostly too low. That missed our marks, but beat predicting no change between like cases. HSE06's isotropic hyperfine couplings were a median of 22% from 9 measured ones. That missed our marks, but beat predicting no change between like cases. This stack's HSE06 barrier for holes from Si into amorphous SiO₂, as a mean over its interfaces, is 0.91 eV (20%) under the median of 4 laboratories' measurements. This stack's HSE06 barrier for holes from amorphous HfO₂ into amorphous SiO₂, as a mean over its interfaces, is 0.26 eV (25%) under the median of 2 laboratories' measurements. This stack's HSE06 barrier for electrons from the valence edge of Si into amorphous SiO₂, as a mean over its interfaces, is 0.33 eV (8%) under the median of 2 laboratories' measurements. A 4×4 k-mesh moved r²SCAN's formation energies of seven defects by up to 0.03 eV (about 1%) in a stack on Si that is 12 Å wide, and a Si vacancy's by 0.18 eV (about 5%) in one of 11 Å. The search for forms had one round unless the method says two, and it can miss a lower one, above all in a glass. After one round, a harder search put some charge over 0.1 eV lower in r²SCAN in 18 of 70 random defects, by 0.55 eV on average (19% of those formation energies) and up to 1.3. After two, a third round did so in 8 of 50 others, by 0.47 eV on average (23% of those formation energies) and up to 1.0. A state with fewer than two unpaired electrons had our DFT code's light search for lower electronic states, and its standard one lowered none of 180 such states. In 139 defects, VASP's r²SCAN levels on the same structures differed by 0.02 eV on average (0.8% of the first layer's HSE06 gap).", "notes": ["None of the other charges that were tried gave HSE06 a deep level in that range. This cell can't show a shallow level."], "conventions": "Edges, levels and orbitals count from each functional's own valence edge of Si, where that layer comes nearest to the defect. A formation energy has the Fermi level there, and exchanges atoms with O₂ molecules. Atoms keep their numbers in the clean stack. The near atoms' places count from the defect's centre, with z across the layers. Each is at its periodic image nearest that, so a bond may cross the cell's edge. An IAO charge is an atom's charge in our DFT code's intrinsic atomic orbitals.", "band_edges_eV": {"HSE06": {"Si": {"valence": 0.0, "conduction": 1.13}, "amorphous SiO₂": {"valence": -3.55, "conduction": 3.93}, "amorphous HfO₂": {"valence": -2.86, "conduction": 2.69}}, "HISS": {"Si": {"valence": 0.0, "conduction": 1.41}, "amorphous SiO₂": {"valence": -4.05, "conduction": 4.49}, "amorphous HfO₂": {"valence": -3.25, "conduction": 3.11}}, "TASK": {"Si": {"valence": 0.0, "conduction": 1.0}, "amorphous SiO₂": {"valence": -3.37, "conduction": 5.12}, "amorphous HfO₂": {"valence": -2.61, "conduction": 2.71}}, "r²SCAN": {"Si": {"valence": 0.0, "conduction": 0.76}, "amorphous SiO₂": {"valence": -2.97, "conduction": 3.39}, "amorphous HfO₂": {"valence": -2.38, "conduction": 2.07}}, "G₀W₀ from HSE06, in the bulk crystal, on HSE06's scale, with no like correction to the defect's levels": {"known_error": "G₀W₀'s edges aren't shown to be better than the hybrids'. It has no vertex terms or vibrations, its gap of Si is 1.41 eV, or 26% over the 1.12 measured at room temperature, and a start from r²SCAN made seven crystals' gaps 6 to 15% narrower.", "Si": {"valence": -0.55, "conduction": 0.86}}}, "lowest held charges as the Fermi level rises through the gap of Si": {"HSE06": ["0"], "HISS": ["0"], "TASK": ["0"], "r²SCAN": ["0"]}, "charge_states": [{"charge": "0", "formation_energy_eV": {"HSE06": -2.82, "HISS": -3.11, "r²SCAN": -3.0}, "in_HSE06": {"net_spin_moment_mu_B": 0, "atoms": [{"atom": "O291", "bonds_angstrom": {"Si64": 1.629, "Si78": 1.639}, "bond_angles_degrees": [154.2], "iao_charge": -0.91}, {"atom": "Si64", "bonds_angstrom": {"O291": 1.629, "Si69": 2.328, "Si67": 2.329, "Si52": 2.348}, "bond_angles_degrees": [99.2, 100.8, 111.0, 112.2, 115.4, 117.5], "iao_charge": 0.57, "iao_charge_in_the_clean_stack": 0.01}, {"atom": "Si78", "bonds_angstrom": {"O291": 1.639, "Si74": 2.344, "Si73": 2.353, "Si89": 2.356}, "bond_angles_degrees": [83.0, 104.4, 105.5, 114.6, 119.6, 120.7], "iao_charge": 0.51, "iao_charge_in_the_clean_stack": -0.05}], "new_bonds_angstrom": {"Si64–O291": 1.63, "Si78–O291": 1.64}, "broken_bonds_angstrom": {"Si64–Si78": 3.19}, "largest_move_of_a_host_atom_angstrom": {"within 5 Å": 0.43, "beyond": 0.16}, "included_correction_for_periodic_images_eV": 0.0, "near_atoms_angstrom": {"O291": [0.0, 0.0, 0.0], "Si64": [0.64, -0.02, -1.5], "Si78": [-1.24, -0.01, 1.08], "Si89": [0.51, 0.06, 2.65], "Si67": [1.86, 1.96, -1.41], "Si69": [1.83, -2.02, -1.43], "Si73": [-2.48, 1.92, 0.57], "Si74": [-2.37, -2.03, 0.7], "Si52": [-0.91, -0.03, -3.26], "Si94": [1.6, 2.09, 2.29], "Si96": [1.82, -1.84, 2.4], "Si79": [3.14, 1.9, 0.55], "Si80": [3.16, -1.96, 0.49], "Si62": [0.39, 3.82, -1.25], "Si76": [-1.15, 3.85, 0.6], "Si75": [-0.97, -3.89, 0.73], "Si65": [0.41, -3.9, -1.24]}}, "change of HSE06's formation energy in a cell of twice the area, eV": 0.01, "higher_forms_without_the_electronic_search": {"r²SCAN": [{"eV_higher": 0.03, "net_spin_moment_mu_B": 0, "new_bonds_angstrom": {"Si62–O291": 1.62, "Si76–O291": 1.63}, "broken_bonds_angstrom": {"Si62–Si76": 3.22}}, {"eV_higher": 0.12, "net_spin_moment_mu_B": 0, "new_bonds_angstrom": {"Si52–O291": 1.62, "Si64–O291": 1.62}, "broken_bonds_angstrom": {"Si52–Si64": 3.19}}, {"eV_higher": 0.31, "net_spin_moment_mu_B": 0, "new_bonds_angstrom": {"Si73–O291": 1.62, "Si78–O291": 1.61}, "broken_bonds_angstrom": {"Si73–Si78": 3.19}}]}}], "to_add_to_HSE06's_formation_energies_eV": {"with O from amorphous SiO₂ that is in equilibrium with the element Si": 4.29, "with O from amorphous HfO₂ that is in equilibrium with the element Hf": 5.2}, "charges_tried_and_not_held": {"HSE06": {"+1": "a hole lay in the stack's own filled states, wholly or in part"}, "r²SCAN": {"+1": "a hole lay in the stack's own filled states, wholly or in part"}}, "agreement_of_the_functionals": {"formation_energies_of_one_sign": "1 of 1"}, "run_times": ["r²SCAN relaxation in our DFT code, 4 runs (290 to 291 atoms): 198 to 547 s each on 16 vCPUs (AMD EPYC, Intel Xeon).", "search of the defect's forms with the learned potential PET-MAD, 2 runs (291 atoms): 674 to 848 s each on 16 vCPUs (AMD EPYC).", "r²SCAN single point with a search for lower states in our DFT code (290 atoms): 184 s on 32 vCPUs (AMD EPYC).", "r²SCAN rough single points on the proposed forms in our DFT code, 7 runs (291 atoms): 111 to 395 s each on 16 vCPUs (AMD EPYC 9755, Intel Xeon, Intel Xeon 6975P-C, Intel Xeon Platinum 8488C).", "r²SCAN relaxation in our DFT code, 7 runs (290 to 291 atoms): 15 to 24 s each on one H100.", "relaxations with a learned potential, and not DFT, 2 runs (291 atoms): 4 to 13 s each on one shared H100.", "r²SCAN single point with a search for lower states in our DFT code (291 atoms): 20 s on one H100.", "HSE06 relaxation in our DFT code (290 atoms): 464 s on 32 vCPUs (AMD EPYC).", "HSE06 single point with a search for lower states in our DFT code (290 atoms): 86 s on one H200.", "HSE06 relaxation in our DFT code, 4 runs (291 to 581 atoms): 22 to 87 s each on one H100.", "HSE06 single point with a search for lower states in our DFT code (291 atoms): 70 s on one H100.", "HISS single point with a search for lower states in our DFT code (291 atoms): 92 s on one H100.", "HISS single point with a search for lower states in our DFT code (290 atoms): 100 s on one H200.", "TASK single point with a search for lower states in our DFT code (291 atoms): 21 s on one H100.", "TASK single point with a search for lower states in our DFT code (290 atoms): 185 s on 32 vCPUs (AMD EPYC)."]}